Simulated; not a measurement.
{"formula": "MnCl2", "space_group": "P-3m1", "property": "refractive index and optical absorption", "method": {"name": "r²SCAN+U+rVV10 by independent particles, moved to HSE06's gap, without excitons, local fields, phonons or spin–orbit coupling", "program": "dft", "known_error": "We have no test on magnets, and in our tests on 54 other crystals with direct gaps over 1.2 eV, it missed the refractive index measured below the gap by 3% on average."}, "notes": ["In a magnet one shift for all transitions is crude, and those within an ion's own shell, which colour many such crystals, are missing. Local fields would lower the index and the absorption most for light polarised perpendicular to its layers. In our tests on four layered semiconductors, that index less the one within the layers was 0.2 to 0.6 too high, so a large birefringence may be half the real one, and a small one many times too small or of the wrong sign.", "The onsets share the error of HSE06's gap. We have no test on such salts of divalent manganese, and in our tests on ten ionic halides without moments, to which it gave 4 to 6 eV, HSE06 was 1.1 to 2.6 eV narrower than the measured band gap.", "The remaining notes are on the crystal's structure and ground state.", "In our tests on five chlorides and bromides, the gap in r²SCAN with a U was up to 1.5 eV too narrow.", "r²SCAN+U+rVV10 can choose the wrong magnetic order, or give one to a crystal that really has none."], "structure": {"cell": {"a": 3.69, "c": 5.805}, "sites": [["Mn", "1a", 0, 0, 0], ["Cl", "2d", "1/3", "2/3", 0.2397]], "relaxed_in": "r²SCAN+U+rVV10 (U = 1.7 eV on Mn)", "starting_structure": "a calculated one from the Alexandria database"}, "values": {"refractive_index_at_long_wavelengths": 1.82, "electronic_permittivity": 3.31, "refractive_index_at_589_nm": 1.85, "refractive_index_at_589_nm_by_polarisation": {"across c": 1.87, "along c": 1.81}, "birefringence_at_long_wavelengths": 0.047, "birefringence_at_589_nm": 0.051, "abbe_number": 41, "onset_of_direct_absorption_at_1_per_μm_eV": 5.75, "onset_above_band_gap_eV": 1.1, "onset_of_direct_absorption_at_10_per_μm_eV": 6.48, "direct_absorption_at_589_nm_per_μm": 0, "efficiency_of_an_ideal_solar_cell_0.5_μm_thick_by_direct_absorption_percent": 0.0}, "measured": ["Measured on MnCl2 (R-3m): refractive index 1.622 (powder, at 589 nm, along c, grain immersion in white light).", "Measured on MnCl2 (phase not stated): refractive index 1.708 (in the basal plane, white light).", "Measured on MnCl2 (scacchite, R-3m): refractive index 1.622 (at 589 nm, along c).", "Measured on MnCl2 (scacchite, R-3m): refractive index 1.708 (at 589 nm, in the basal plane).", "Measured on MnCl2 (phase not stated): refractive index 1.622 (along c, white light).", "Measured on MnCl2 (R-3m): refractive index 1.708 (powder, at 589 nm, in the basal plane, grain immersion in white light)."], "ground_state": {"method": "r²SCAN+U+rVV10", "program": "dft", "energy_above_hull_meV_per_atom": 0, "magnetic_order": "antiferromagnetic"}, "notes_on_the_results": {"notes": ["Every transition is moved up by 0.76 eV, which makes the least direct gap 4.77 eV, as in HSE06. The band gap in HSE06 is 4.66 eV, and without phonons nothing is absorbed between the two.", "The transition across r²SCAN+U+rVV10's least direct gap is weak: its Kane energy 2|p|²/m is 0.01 eV, as a mean over polarisations (0.02 across c and 0.00 along c). The first transition at that point whose mean Kane energy is 1 eV or more lies 2.23 eV higher.", "Direct absorption that is under 1 per μm, but can still matter in a thick piece, begins at the least direct gap of 4.77 eV.", "Some polarisation reaches 1 per μm at 5.17 eV, and at 5.89 eV all of them do, a spread of 0.72 eV. By axis, it is first reached at 5.89 eV across c and 5.17 eV along c. In between, the strongest absorption falls back to 1.5 per μm, at 5.65 eV.", "Up to 12 eV, the mean ε₂, smoothed by 0.1 eV, has peaks of 4.9 at 8.7 eV and 5.5 at 10.7 eV."]}, "run_times": {"this_property": ["HSE06 single point with band energies (6 atoms, 50 k-points, bands at 5 k-points, spin-polarised): 38 s on 16 vCPUs (Intel Xeon).", "r²SCAN+U+rVV10 single point with independent-particle optics (6 atoms, 400 k-points, 66 bands, k·p interpolation between the k-points, spin-polarised): 57 s on 4 vCPUs (Intel Xeon).", "r²SCAN+U+rVV10 single point with independent-particle optics (6 atoms, 400 k-points, 1 k-point for the optics, 24 empty bands, spin-polarised): 23 s on 4 vCPUs (Intel Xeon).", "Together these used 15 vCPU-minutes."]}}